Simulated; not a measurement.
{"formula": "La2Cu2O5", "space_group": "C2/c", "property": "vacancy", "of": {"defect": "Cu vacancy", "charge": 0}, "method": {"name": "r²SCAN supercell, relaxed in a fixed cell", "program": "dft", "known_error": "In 25 pure metals the vacancy's energy was 0.3 eV from the measured one on average and up to 1.1 eV off, and five vacancies other than O's in compounds with a gap were 0.2 to 1.1 eV too low; no alloy or metallic compound was checked, and of magnetic compounds only two oxides, whose O vacancies were 0.3 and 0.9 eV too high."}, "notes": ["Only the neutral defect was calculated, though in a crystal with a gap a charged one may cost less.", "An element's sites are numbered in the order in which the structure lists them.", "The remaining notes are on the crystal's structure and ground state.", "A real form can lie above another if it is made at high pressure or temperature. DFT can also misrank two forms, as r²SCAN puts rutile above anatase, and hcp Co above bcc.", "r²SCAN can choose the wrong magnetic order, or give one to a crystal that really has none."], "caution": "Some of these results are doubtful; see the notes after them.", "values": {"formation_energy_with_its_atom_put_in_its_element_eV": null, "element_as": null, "change_of_net_moment_muB": null}, "structure": {"cell": {"a": 13.886, "b": 3.752, "c": 27.433, "beta": 102.6}, "sites": [["La", "8f", 0.1235, 0.2439, 0.4023], ["La", "8f", 0.1371, 0.2768, 0.2683], ["La", "8f", 0.1538, 0.2947, 0.1353], ["Cu", "8f", 0.0069, 0.2288, 0.6806], ["Cu", "8f", 0.0137, 0.2537, 0.5392], ["Cu", "8f", 0.1845, 0.1212, 0.0288], ["O", "4e", 0, 0.7721, 0.25], ["O", "8f", 0.0076, 0.272, 0.1808], ["O", "8f", 0.0119, 0.2415, 0.6098], ["O", "8f", 0.0406, 0.245, 0.035], ["O", "8f", 0.1726, 0.2767, 0.9618], ["O", "8f", 0.1716, 0.1962, 0.8378], ["O", "8f", 0.1874, 0.2095, 0.7084], ["O", "8f", 0.2029, 0.1868, 0.5863]], "relaxed_in": "r²SCAN", "starting_structure": "a calculated one from the Materials Project"}, "ground_state": {"method": "r²SCAN", "program": "dft", "energy_above_hull_meV_per_atom": 33, "magnetic_order": "antiferromagnetic"}, "notes_on_the_results": {"notes": ["Those differ slightly, which adds to the error of any difference between the runs, and can by itself fail a check.", "Its energy isn't settled. It changes the moments of atoms over 5.1 Å away by up to 0.5 μB, so the supercell has left the crystal's magnetic state. In a supercell of 216 atoms that repeats every 8.9 Å, the calculation gave 1.06 eV for the vacancy on Cu3, against fcc Cu (space group Fm-3m). The cell's net moment changed by 0.36 μB. A lone vacancy's energy in this crystal may be very different, so nothing here counts as a value. A learned potential (PET-OMat) gave DFT its first guess. 12 further starting structures for DFT, on three of the sites, had a new bond between two of the vacancy's anions. Those gave no clearly lower form.", "The remaining notes are on the crystal's structure and ground state.", "Another structure of this formula, a measured one (COD 2005541) in space group Pbam, lies 18 meV per atom below the crystal.", "Without a U, the gap in r²SCAN of a compound with moments on an open d shell can be several times too narrow."]}, "run_times": {"this_property": ["Choice of a supercell: 2 s on 16 vCPUs (AMD EPYC).", "The learned potential PET-OMat, relaxations of a supercell with a vacancy (215 atoms, 6 defect positions): 11 min on 16 vCPUs (AMD EPYC).", "r²SCAN relaxation in a fixed cell, 27 runs (6 k-points, spin-polarised): from 6.9 min (215 atoms, 2 steps) to 30 min (215 atoms, 15 steps) on 16 vCPUs (AMD EPYC), summing to 8.7 h.", "r²SCAN single point, 41 runs (spin-polarised): from 57 s (108 atoms, 12 k-points) to 17 min (215 atoms, 18 k-points) on 16 vCPUs, summing to 5.5 h.", "r²SCAN single point (215 atoms, 6 k-points, spin-polarised): 3.0 h on 16 vCPUs (AMD EPYC).", "r²SCAN relaxation in a fixed cell, unfinished (215 atoms, 6 k-points, spin-polarised): 8.5 h on 16 vCPUs (AMD EPYC).", "Together these used 413 vCPU-hours.", "Its runs, timed or not, include those on the perfect crystal, but not any shared ones behind its element's energy."]}}